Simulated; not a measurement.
{"title": "Selective deposition: Ru(tmm)(CO)₃ [tricarbonyl(trimethylenemethane)ruthenium] on a layer of the inhibitor HBpin [pinacolborane] on amorphous Si₃N₄ with 4.3 NH₂ and 4.3 NH per nm²", "layer": {"each_molecule_binds_by": "HBpin + H* → BC₆H₁₂O₂* + H₂", "molecules_in_the_full_cell": 2, "molecules_per_nm2": 1.7, "note": "The layer is taken as given here, whether or not it would form and last at a process's temperature."}, "notation": "A star marks what is bound to the surface, and an inhibitor's group is written as its formula in square brackets.", "series": [{"series": "Selective deposition: Ru(tmm)(CO)₃ [tricarbonyl(trimethylenemethane)ruthenium] on a layer of HBpin [pinacolborane] on each surface", "what_changes": "the surface"}, {"series": "Selective deposition: each precursor on a layer of HBpin [pinacolborane] on amorphous Si₃N₄ with 4.3 NH₂ and 4.3 NH per nm²", "what_changes": "the precursor"}, {"series": "Selective deposition: Ru(tmm)(CO)₃ [tricarbonyl(trimethylenemethane)ruthenium] on a layer of each inhibitor on amorphous Si₃N₄ with 4.3 NH₂ and 4.3 NH per nm²", "what_changes": "the inhibitor"}], "method": {"slab": "The slab was cut from a glass that learned NEP potentials quenched from the melt, and that r²SCAN+rVV10 relaxed to zero stress. Its lower part is held, and the cut bonds there are capped with H. The learned PET-MAD-S 1.6 annealed both the glass and the slab's top, and r²SCAN+rVV10 then chose among several forms. Learned potentials proposed the layer's packing. For this record DFT relaxed all but the 39 held atoms of the slab's 145 (B₂Si₃₁C₁₂H₅₀N₄₆O₄), in a periodic cell of 10.73 by 10.87 Å at 87° (1.16 nm²) that is 32.5 Å high. Those atoms and that height are the full layer's.", "dft": "Plane-wave PAW DFT, with a cutoff of 540 eV (around which the plane waves fade out), the Γ point alone, Gaussian smearing of 0.01 eV and a dipole correction. Each gas is one molecule in a box, at the same cutoff. Structures were converged on r²SCAN+rVV10's own forces, to 0.05 eV/Å, or at worst 0.1, unless a doubt says otherwise, by our optimiser, in which a learned potential only chooses the next point. Each energy is then a single point with a search for lower electronic states, magnetic ones included. The values in HSE06-D3(BJ), optB88-vdW, rev-vdW-DF2 and ωB97M-V are such single points on r²SCAN+rVV10's structures, and not those methods' own minima or saddles.", "search": "The structures were proposed by the potential PET-MAD (PET-MAD-S 1.6, learned from r²SCAN without spin), with D3(BJ) added. For binding, the whole precursor was dropped on the layer from up to 32 starts, and the lowest were briefly annealed with the layer. A reaction's own start counts as bound too, unless the potential's way in to it has a hump that would hinder it. A lower start behind such a hump is noted, or listed as a reaction if it binds by over 1.8 eV. Each search's energies count from the lowest, in DFT, of a few forms of the layer alone, among them any lower one that it had itself made. These reactions were searched, unless a note says otherwise: the sort that is fastest on the clean face and up to two others, at the roomiest places that the layer leaves, and the likeliest of a few sorts of attack on the inhibitor. For each, the precursor was lowered into the layer from up to 32 starts, held with its bonds half made, and annealed. The lowest structures were climbed to saddles, or scanned along those bonds. Where the top was low, the precursor was also drawn back out by stages, to look for a higher point on its way in. DFT then converged the best path's top and its products, but didn't follow the path between them. A saddle has a negative curvature in DFT along the reacting bonds, and may have soft unstable motions besides. Where none was reached, the top is a structure that springs held, without the springs' energy, which can lie above or below the true saddle. Where the way in has a top too, the values are for the one whose free energy at 500 K is estimated to be higher, and each rate takes whichever is higher by its own method and temperature. A second learned potential also annealed some of the best structures, and its structure is used where DFT found that clearly lower. A lower pose or path, or another reaction altogether, may exist.", "states": "All of these are r²SCAN+rVV10's, unless a key names another method. An atom's number is its place in the cell, and a bonded neighbour is any atom within about 1.3 times the sum of the covalent radii, which at a saddle can be a mere contact. Energies count from the surface before the step, with any arriving gas far away. A slab's gap and edges are those of the whole thin slab at its k-points, surface states and underside included, so they aren't the material's own. The dipole is the whole cell's, and is positive where its positive end is on top. The room above a site is the mean distance to the inhibitors' nearest heavy atom from points 1.5, 3 and 4.5 Å above it, each counted up to 6 Å. Positions are those of the precursor and the atoms that hold it, with the vacuum along +z.", "rates": "Rates are by transition-state theory, from each named method's energies on r²SCAN+rVV10's structures, with a value for each temperature. The spread is the range of the methods' logarithms. rev-vdW-DF2 and optB88-vdW are close kin, so their agreement shows little. Gases are ideal, with their translation, rigid rotation, symmetry number and spin. Calculated vibrations are r²SCAN+rVV10's harmonic ones, of the whole molecule and of the surface's light atoms that it engages. A small imaginary one counts as real, and any under 50 cm⁻¹ is raised to that. Estimated vibrations come from a rule of ours, which turns a gas's rigid motions into soft vibrations and is fitted to calculated ones, so their prefactors are only typical ones. On 919 calculated states, most of them outside that fit, it misses the free energy's thermal part by 12% on average (about 13-fold in a rate at 280 °C), and by far more with bulky ligands, so it's shifted to match a like calculated state where there is one. For a bulky precursor that is bonded or reacting on an insulator's layer, that shift instead comes from fits of ours to how tightly its structure is held, made on about 4,000 calculated states. With each face left out in turn, they miss those states' thermal part by 5% on average (about threefold in a rate at 250 °C). They're less sure in the most crowded states, and at a top that is no saddle. Every site is taken to cover 0.2 nm², to match the calculated one, to ignore its neighbours and to trap each molecule that strikes it while it's empty. Desorption follows from that by detailed balance. “At once” marks a constant over kT/h, about 10¹³ s⁻¹, where this theory fails and no spread is given. A reaction's rate is how fast an unreacted site is converted for good, if that were its only reaction. A product can fall back until its by-product leaves, or until a further step uses it up, which is assumed to take a second. Only the time that a site spends unreacted is counted, so a rate can exceed that step's. The rate includes the wait for a molecule, so it can't exceed the collisions, and methods that all reach that limit may still differ on the barrier. Tunnelling, other conformers and a weakly bound molecule's free gliding are left out, so the spread isn't the whole error. These are single steps on an ideal face, and not rates of growth."}, "known_errors": ["This method's transition states missed our check against measurements: r²SCAN+rVV10 put 18 of 19, mostly of small molecules on silicon and metals, lower against the gas than experiments do, and was off by 0.38 eV on average (76% of their mean size, or 3.7 decades in a rate at 250 °C), and rev-vdW-DF2 by 0.30 eV (59%). A second check judged r²SCAN+rVV10's mean errors by pass marks that we fixed beforehand. Its measurements are mostly of small molecules, and its desorptions mostly of weakly bound ones, near 200 K. The 55 free-energy barriers to desorption from metals were 22% off, mostly too high, which passes, but is no better than guessing one value for all (rev-vdW-DF2 was 30% off, mostly too low, and misses). Without Au and Ag r²SCAN+rVV10's error is 32%, which would miss. The 31 on bare oxides and graphite were 18% off, which passes (rev-vdW-DF2 was 29% off, and misses). The 20 prefactors of desorption were 1.5 decades off, mostly too high, which only just passes, but is no better than guessing one value for all. The 16 free-energy barriers to a first reaction on metals were 26% off, mostly too low, which misses (rev-vdW-DF2 was 26% off, mostly too low, and misses). The 14 free-energy barriers to a layer's decomposition on metals were 51% off, mostly too high, which misses, and is no better than guessing one value for all (rev-vdW-DF2 was 50% off, and misses). The worst was four times too high, in a perfect layer that left its fragments no free site, and 3 more layers gave no value. The 10 chances that a precursor reacts at a collision were 4.2 decades off, too high in 8, which misses, and is no better than guessing one value for all (rev-vdW-DF2 was 4.0 decades off, too high in 8, and misses). About half of those references are our estimates from the dose that saturates a face, whereas the calculation is for its best site. The 12 chances that H₂ or CH₄ reacts at a collision with a metal were 1.6 decades off, too high in 12, which passes (rev-vdW-DF2 was 1.0 decades off, too high in 10, and passes). The 43 full layers' densities were 27% off, which misses. On metals the outcome was right for 42 of 43 molecules that react on heating, and 18 of 27 that leave whole, which misses. Another 5 of its slowest cases hadn't ended. No rate was checked for a precursor of Mo, Ru or Hf, on a native oxide, or for any precursor on a layer.", "The layer is one packing in a small periodic cell, on an ideal slab, and a missing molecule repeats in every cell. A real layer has a range of gaps, and boundaries and dirt, and can spread aside to make room. A co-reactant can also change it, as by hydrolysing a silane's remaining ligands. So these numbers don't say whether a real film grows. No barrier in a layer has been checked against a measurement.", "Forty cases on layers were searched again, from another seed and with twice the effort. In r²SCAN+rVV10, 76 bound states moved by 0.06 eV on average (5% of the binding), and three were lower by 0.2 to 0.9 eV. 126 reactions' tops moved by 0.15 eV (13% of their mean distance from the gas's level): 12 were lower by 0.2 to 1.3 eV, and 14 higher by 0.2 to 1.0. So the fastest rate at 250 °C moved over a hundredfold on 17 of 75 faces. Both searches share their potentials and their rules for sites, and can miss the same path.", "Outside the rates, energies are electronic ones, extrapolated to no smearing, with no zero-point, thermal or entropy terms and no spin–orbit coupling. They hold for this slab and coverage, and the slab's size wasn't varied for this case.", "These are calculated steps on ideal slabs, and no forecast of whether or where a film grows, even where the methods agree. A rule that we built on such steps called 22 of 50 published cases of selective deposition rightly (44%), where always saying “no selectivity” gets 25.", "The Si₃N₄ slab isn't in its lowest form. The values here count from the slab as it was prepared, unless they say otherwise."], "doubts": ["This is one patch of 1.2 nm² of one glass, whose sites differ from each other and from other patches'. Its top has tetrahedra that share an edge, which may be unusually reactive."], "on_the_full_layer": {"the_layer_alone": {"room_above_the_roomiest_site_Å": 4.1, "gap_eV": {"r²SCAN+rVV10": 3.69, "HSE06-D3(BJ)": 4.22}, "band_edges_from_the_vacuum_eV": {"r²SCAN+rVV10": {"highest_filled": -4.24, "lowest_empty": -0.55}, "HSE06-D3(BJ)": {"highest_filled": -4.87, "lowest_empty": -0.65}}, "dipole_e_Å": 0.66}, "binding": {"value": {"quantity": "adsorption energy of the whole precursor, which is negative where it binds", "eV": {"r²SCAN+rVV10": -0.56, "HSE06-D3(BJ)": -0.57, "optB88-vdW": -0.76, "rev-vdW-DF2": -0.47, "ωB97M-V": -0.64}, "agreement": "The slab's 5 methods with dispersion agree on the sign, and span 0.29 eV, or 52% of r²SCAN+rVV10's value."}, "held_by": "no bond or hydrogen bond, going by distances", "shortest_distances_Å": {"its O to the face's H": 2.32}, "height_of_its_Ru_above_the_undisturbed_layer's_highest_heavy_atom_Å": 0.2, "bader_charge_of_the_bound_molecule_e": -0.01}, "reactions": [{"sort": "loss of its CO to the gas", "equation": "Ru(tmm)(CO)₃ → Ru(tmm)(CO)₂* + CO"}, {"sort": "addition of the face's N–H to its tmm ligand and its Ru", "equation": "N–H* + Ru(tmm)(CO)₃ → N–Ru(CO)₃(tmm·H)*", "outcome": "DFT converged a saddle, which in the learned potential leads from the whole precursor to the products. On the way in between the inhibitors, the potential found no hump that lay above both its own top of the reaction and a level 1.1 eV under the gas.", "values": [{"quantity": "energy of the saddle, from the layer and the gas apart", "eV": {"r²SCAN+rVV10": 0.73, "HSE06-D3(BJ)": 0.86, "optB88-vdW": 0.5, "rev-vdW-DF2": 0.94, "ωB97M-V": 0.83}, "agreement": "The slab's 5 methods with dispersion agree on the sign, and span 0.44 eV, or 60% of r²SCAN+rVV10's value."}, {"quantity": "barrier, from the bound precursor to the saddle", "eV": {"r²SCAN+rVV10": 1.29, "HSE06-D3(BJ)": 1.43, "optB88-vdW": 1.26, "rev-vdW-DF2": 1.41, "ωB97M-V": 1.48}, "agreement": "The slab's 5 methods with dispersion span 0.22 eV, or 17% of r²SCAN+rVV10's value."}, {"quantity": "that top less the same reaction's on the clean face, each from its own reactants apart, in its own cell and at its own best site, which needn't be the same one", "eV": {"r²SCAN+rVV10": 0.36, "HSE06-D3(BJ)": 0.51, "optB88-vdW": 0.37, "rev-vdW-DF2": 0.55, "ωB97M-V": 0.28}, "agreement": "The slab's 5 methods with dispersion agree on the sign, and span 0.27 eV, or 75% of r²SCAN+rVV10's value."}, {"quantity": "reaction energy with all the products on the surface, from the layer and the gas apart", "eV": {"r²SCAN+rVV10": 0.26, "HSE06-D3(BJ)": 0.32, "optB88-vdW": 0.05, "rev-vdW-DF2": 0.48, "ωB97M-V": 0.13}, "agreement": "The slab's 5 methods with dispersion agree on the sign, and span 0.43 eV, or 165% of r²SCAN+rVV10's value."}], "states": [{"state": "the reaction's top", "energy_eV": 0.73, "lengths_Å": {"H100–C147": 2.16, "Ru146–N99": 2.85, "N99–H100": 1.02, "Ru146–C147": 3.24}, "height_of_its_Ru_above_the_undisturbed_layer's_highest_heavy_atom_Å": -2.9, "bonded_neighbours_Å": {"N99": "H100 1.02, H101 1.02, Si64 1.75", "H100": "N99 1.02", "Ru146": "C161 1.82, C159 1.93, C157 1.93, C150 2.19, C149 2.20, C148 2.33", "C147": "H151 1.08, H152 1.08, C148 1.36"}, "bader_charges_e": {"N99": -1.56, "H100": 0.41, "Ru146": 0.93, "C147": -0.1}, "gap_eV": {"r²SCAN+rVV10": 2.16, "HSE06-D3(BJ)": 2.89}, "dipole_e_Å": 0.32}, {"state": "the products on the surface", "energy_eV": 0.26, "lengths_Å": {"H100–C147": 1.09, "Ru146–N99": 2.15, "N99–H100": 2.76, "Ru146–C147": 3.39}, "height_of_its_Ru_above_the_undisturbed_layer's_highest_heavy_atom_Å": -3.5, "bonded_neighbours_Å": {"N99": "H101 1.02, Si64 1.73, Ru146 2.15", "H100": "C147 1.09", "Ru146": "C161 1.88, C157 1.89, C159 1.91, C149 2.28, C148 2.33, C150 2.36, N99 2.15", "C147": "H151 1.09, H100 1.09, H152 1.09, C148 1.49"}, "bader_charges_e": {"N99": -1.63, "H100": -0.01, "Ru146": 1.05, "C147": 0.05}, "gap_eV": {"r²SCAN+rVV10": 2.32, "HSE06-D3(BJ)": 3.39}, "dipole_e_Å": 0.8}]}, {"sort": "an attack at a lone pair of the inhibitor's O", "equation": "[C₆H₁₂BO₂]* + Ru(tmm)(CO)₃ → [C₆H₁₂BO₂]Ru(tmm)(CO)₂* + CO"}], "not_searched": ["The clean face's reaction Ru(tmm)(CO)₃ → RuC₇H₆O₃(NH₂)*, with what it took from the face in brackets wasn't searched here."], "rates": {"celsius": [150, 250, 350], "gas_pressure_Pa": 10, "log10_collisions_with_a_site_per_second": [4.2, 4.2, 4.1], "the_whole_molecule": {"vibrations": "estimated", "entropy_of_adsorption_J_per_mol_K_at_250_C_and_1_bar": -184, "desorption": {"log10_rate_constant_per_second": {"r²SCAN+rVV10": [12.2, "at once", "at once"], "rev-vdW-DF2": ["at once", "at once", "at once"], "optB88-vdW": [9.8, 11.3, 12.3], "HSE06-D3(BJ)": [12.1, "at once", "at once"], "ωB97M-V": [11.2, 12.5, "at once"]}}, "log10_share_of_sites_taken_if_it_did_not_react": {"r²SCAN+rVV10": [-8.0, -9.1, -9.8], "rev-vdW-DF2": [-9.0, -9.9, -10.5], "optB88-vdW": [-5.6, -7.2, -8.2], "HSE06-D3(BJ)": [-7.8, -9.0, -9.7], "ωB97M-V": [-7.0, -8.3, -9.1], "spread": [3.4, 2.7, 2.3]}}, "reactions": [{"equation": "Ru(tmm)(CO)₃ → Ru(tmm)(CO)₂* + CO"}, {"equation": "N–H* + Ru(tmm)(CO)₃ → N–Ru(CO)₃(tmm·H)*", "note": "By r²SCAN+rVV10 at 150 °C its product mostly falls back, so its rate rests on the assumed further step, and would be higher if that is quicker.", "vibrations": "estimated", "over_its_transition_state_from_the_bound_molecule": {"log10_prefactor_per_second_at_250_C": 11.8, "arrhenius_activation_energy_eV_at_250_C": {"r²SCAN+rVV10": 1.27, "rev-vdW-DF2": 1.39, "optB88-vdW": 1.24, "HSE06-D3(BJ)": 1.41, "ωB97M-V": 1.45}, "log10_rate_constant_per_second": {"r²SCAN+rVV10": [-3.3, -0.4, 1.6], "rev-vdW-DF2": [-4.7, -1.6, 0.6], "optB88-vdW": [-2.9, -0.1, 1.8], "HSE06-D3(BJ)": [-4.9, -1.7, 0.5], "ωB97M-V": [-5.5, -2.2, 0.1], "spread": [2.6, 2.1, 1.7]}}, "log10_reverse_rate_constant_per_second": {"r²SCAN+rVV10": [7.4, 8.5, 9.2], "rev-vdW-DF2": [7.6, 8.6, 9.3], "optB88-vdW": [7.5, 8.6, 9.3], "HSE06-D3(BJ)": [6.6, 7.8, 8.6], "ωB97M-V": [4.6, 6.2, 7.3], "spread": [3.0, 2.4, 2.0]}, "log10_rate_of_first_reaching_its_product_per_site_per_second": {"r²SCAN+rVV10": [-11.2, -9.4, -8.2], "rev-vdW-DF2": [-13.7, -11.5, -9.9], "optB88-vdW": [-8.5, -7.3, -6.4], "HSE06-D3(BJ)": [-12.7, -10.7, -9.2], "ωB97M-V": [-12.5, -10.5, -9.0], "spread": [5.2, 4.2, 3.5]}, "log10_rate_per_site_per_second_if_it_were_the_only_reaction": {"r²SCAN+rVV10": [-18.7, -17.9, -17.4], "rev-vdW-DF2": [-21.3, -20.0, -19.2], "optB88-vdW": [-16.1, -15.8, -15.6], "HSE06-D3(BJ)": [-19.4, -18.5, -17.9], "ωB97M-V": [-17.1, -16.7, -16.3], "spread": [5.2, 4.2, 3.6]}}, {"equation": "[C₆H₁₂BO₂]* + Ru(tmm)(CO)₃ → [C₆H₁₂BO₂]Ru(tmm)(CO)₂* + CO, where the inhibitor's group is in square brackets", "vibrations": "estimated", "over_its_transition_state_from_the_bound_molecule": {"log10_prefactor_per_second_at_250_C": 11.9, "arrhenius_activation_energy_eV_at_250_C": {"r²SCAN+rVV10": 2.15, "rev-vdW-DF2": 2.24, "optB88-vdW": 2.02, "HSE06-D3(BJ)": 2.23, "ωB97M-V": 1.85}, "log10_rate_constant_per_second": {"r²SCAN+rVV10": [-13.7, -8.9, -5.5], "rev-vdW-DF2": [-14.8, -9.7, -6.3], "optB88-vdW": [-12.1, -7.6, -4.4], "HSE06-D3(BJ)": [-14.7, -9.6, -6.2], "ωB97M-V": [-10.1, -5.9, -3.0], "spread": [4.7, 3.8, 3.3]}}, "log10_reverse_rate_constant_per_second": {"r²SCAN+rVV10": [5.6, 6.9, 7.7], "rev-vdW-DF2": [5.4, 6.7, 7.6], "optB88-vdW": [5.8, 7.0, 7.8], "HSE06-D3(BJ)": [5.6, 6.9, 7.8], "ωB97M-V": [5.3, 6.6, 7.5], "spread": [0.5, 0.4, 0.3]}, "desorption_of_its_by_product": {"log10_rate_constant_per_second": {"r²SCAN+rVV10": ["at once", "at once", "at once"], "rev-vdW-DF2": ["at once", "at once", "at once"], "optB88-vdW": [12.6, "at once", "at once"], "HSE06-D3(BJ)": ["at once", "at once", "at once"], "ωB97M-V": ["at once", "at once", "at once"]}}, "log10_chance_that_a_colliding_molecule_reacts_before_it_leaves": {"r²SCAN+rVV10": [-25.9, -22.1, -19.4], "rev-vdW-DF2": [-28.1, -23.8, -20.9], "optB88-vdW": [-22.0, -18.9, -16.8], "HSE06-D3(BJ)": [-26.8, -22.8, -20.0], "ωB97M-V": [-21.3, -18.4, -16.3], "spread": [6.8, 5.4, 4.6]}, "log10_rate_per_site_per_second_if_it_were_the_only_reaction": {"r²SCAN+rVV10": [-21.7, -17.9, -15.3], "rev-vdW-DF2": [-23.9, -19.7, -16.8], "optB88-vdW": [-17.8, -14.7, -12.6], "HSE06-D3(BJ)": [-22.5, -18.6, -15.9], "ωB97M-V": [-17.1, -14.2, -12.2], "spread": [6.8, 5.5, 4.6]}}]}}, "on_the_layer_with_one_molecule_missing": {"the_layer_alone": {"room_above_the_roomiest_site_Å": 5.7, "gap_eV": {"r²SCAN+rVV10": 3.78, "HSE06-D3(BJ)": 4.36}, "band_edges_from_the_vacuum_eV": {"r²SCAN+rVV10": {"highest_filled": -4.38, "lowest_empty": -0.59}, "HSE06-D3(BJ)": {"highest_filled": -5.0, "lowest_empty": -0.65}}, "dipole_e_Å": 0.58}, "binding": {"value": {"quantity": "adsorption energy of the whole precursor, which is negative where it binds", "eV": {"r²SCAN+rVV10": -0.79, "HSE06-D3(BJ)": -0.88, "optB88-vdW": -0.97, "rev-vdW-DF2": -0.67, "ωB97M-V": -0.89}, "agreement": "The slab's 5 methods with dispersion agree on the sign, and span 0.30 eV, or 38% of r²SCAN+rVV10's value."}, "held_by": "no bond or hydrogen bond, going by distances", "shortest_distances_Å": {"its C to the face's H": 2.33}, "height_of_its_Ru_above_the_undisturbed_layer's_highest_heavy_atom_Å": -1.3, "bader_charge_of_the_bound_molecule_e": -0.01}, "reactions": [{"sort": "loss of its CO to the gas", "equation": "Ru(tmm)(CO)₃ → Ru(tmm)(CO)₂* + CO", "outcome": "DFT converged a saddle. On the way in between the inhibitors, the potential found no hump that lay above both its own top of the reaction and a level 1.1 eV under the gas.", "doubts": ["Some of these results are doubtful; see the notes after them."], "values": [{"quantity": "energy of the saddle, from the layer and the gas apart", "eV": {"r²SCAN+rVV10": 0.91, "HSE06-D3(BJ)": 0.9, "optB88-vdW": 0.6, "rev-vdW-DF2": 0.97, "ωB97M-V": 0.82}, "agreement": "The slab's 5 methods with dispersion agree on the sign, and span 0.37 eV, or 41% of r²SCAN+rVV10's value."}, {"quantity": "barrier, from the bound precursor to the saddle", "eV": {"r²SCAN+rVV10": 1.7, "HSE06-D3(BJ)": 1.78, "optB88-vdW": 1.57, "rev-vdW-DF2": 1.63, "ωB97M-V": 1.72}, "agreement": "The slab's 5 methods with dispersion span 0.21 eV, or 12% of r²SCAN+rVV10's value."}, {"quantity": "that top less the same reaction's on the clean face, each from its own reactants apart, in its own cell and at its own best site, which needn't be the same one", "eV": {"r²SCAN+rVV10": -0.01, "HSE06-D3(BJ)": 0.06, "optB88-vdW": -0.11, "rev-vdW-DF2": -0.02, "ωB97M-V": -0.03}, "agreement": "The slab's 5 methods with dispersion disagree on the sign, and span 0.17 eV."}, {"quantity": "reaction energy with all the products on the surface, from the layer and the gas apart", "eV": {"r²SCAN+rVV10": 0.03, "HSE06-D3(BJ)": -0.13, "optB88-vdW": -0.26, "rev-vdW-DF2": 0.14, "ωB97M-V": -0.29}, "agreement": "The slab's 5 methods with dispersion disagree on the sign, and span 0.43 eV."}, {"quantity": "reaction energy with its last product in the gas, from the layer and the gas apart", "eV": {"r²SCAN+rVV10": 0.38, "HSE06-D3(BJ)": 0.25, "optB88-vdW": 0.16, "rev-vdW-DF2": 0.46, "ωB97M-V": 0.06}, "agreement": "The slab's 5 methods with dispersion agree on the sign, and span 0.40 eV, or 105% of r²SCAN+rVV10's value."}], "states": [{"state": "the reaction's top", "energy_eV": 0.91, "lengths_Å": {"Ru126–N93": 2.81, "Ru126–C137": 2.57}, "height_of_its_Ru_above_the_undisturbed_layer's_highest_heavy_atom_Å": -1.6, "bonded_neighbours_Å": {"N93": "H94 1.01, H95 1.01, Si62 1.74", "Ru126": "C139 1.88, C141 1.88, C128 2.08, C130 2.14, C127 2.28, C129 2.29", "C137": "O138 1.14"}, "bader_charges_e": {"N93": -1.55, "Ru126": 0.87, "C137": 1.08}, "gap_eV": {"r²SCAN+rVV10": 2.26, "HSE06-D3(BJ)": 3.28}, "dipole_e_Å": 0.32}, {"state": "the products on the surface", "energy_eV": 0.03, "lengths_Å": {"Ru126–N93": 2.27, "Ru126–C137": 4.09}, "height_of_its_Ru_above_the_undisturbed_layer's_highest_heavy_atom_Å": -2.2, "bonded_neighbours_Å": {"N93": "H94 1.01, H95 1.02, Si62 1.77, Ru126 2.27", "Ru126": "C141 1.87, C139 1.88, C128 2.07, C130 2.18, C127 2.24, C129 2.26, N93 2.27", "C137": "O138 1.13"}, "bader_charges_e": {"N93": -1.5, "Ru126": 0.9, "C137": 1.18}, "gap_eV": {"r²SCAN+rVV10": 3.27, "HSE06-D3(BJ)": 4.43}, "dipole_e_Å": 0.11}, {"state": "the surface without what leaves", "energy_eV": 0.38, "lengths_Å": {"Ru126–N93": 2.28}, "height_of_its_Ru_above_the_undisturbed_layer's_highest_heavy_atom_Å": -2.2, "bonded_neighbours_Å": {"N93": "H94 1.01, H95 1.02, Si62 1.78, Ru126 2.28", "Ru126": "C141 1.87, C139 1.88, C128 2.07, C130 2.18, C127 2.24, C129 2.26, N93 2.28"}, "bader_charges_e": {"N93": -1.5, "Ru126": 0.89}, "gap_eV": {"r²SCAN+rVV10": 3.43, "HSE06-D3(BJ)": 4.45}, "dipole_e_Å": 0.12}], "positions_Å": {"the reaction's top": "Si62 6.44 1.76 12.53; N93 6.22 2.80 13.90; H94 5.27 3.05 14.13; H95 6.84 3.59 14.01; Ru126 6.13 2.32 16.67; C127 3.98 2.83 17.21; C128 4.31 1.44 17.17; C129 4.54 0.86 15.90; C130 5.27 1.05 18.17; H131 3.86 3.32 18.17; H132 3.42 3.26 16.38; H133 4.88 -0.17 15.84; H134 3.99 1.22 15.04; H135 5.65 0.04 18.16; H136 5.21 1.51 19.16; C137 5.78 4.77 15.98; O138 5.60 5.73 16.57; C139 7.06 3.37 17.93; O140 7.58 3.91 18.80; C141 7.62 1.22 16.32; O142 8.49 0.49 16.20"}, "notes_on_the_results": {"doubts": ["Its saddle wasn't followed down to the reactants and the products."]}}, {"sort": "addition of the face's N–H to its tmm ligand and its Ru", "equation": "N–H* + Ru(tmm)(CO)₃ → N–Ru(CO)₃(tmm·H)*", "outcome": "DFT converged a saddle, which in the learned potential leads from the whole precursor to the products. On the way in between the inhibitors, the potential found no hump that lay above both its own top of the reaction and a level 1.1 eV under the gas.", "values": [{"quantity": "energy of the saddle, from the layer and the gas apart", "eV": {"r²SCAN+rVV10": 0.33, "HSE06-D3(BJ)": 0.38, "optB88-vdW": 0.09, "rev-vdW-DF2": 0.41, "ωB97M-V": 0.51}, "agreement": "The slab's 5 methods with dispersion agree on the sign, and span 0.42 eV, or 127% of r²SCAN+rVV10's value."}, {"quantity": "barrier, from the bound precursor to the saddle", "eV": {"r²SCAN+rVV10": 1.12, "HSE06-D3(BJ)": 1.26, "optB88-vdW": 1.06, "rev-vdW-DF2": 1.07, "ωB97M-V": 1.4}, "agreement": "The slab's 5 methods with dispersion span 0.34 eV, or 30% of r²SCAN+rVV10's value."}, {"quantity": "that top less the same reaction's on the clean face, each from its own reactants apart, in its own cell and at its own best site, which needn't be the same one", "eV": {"r²SCAN+rVV10": -0.05, "HSE06-D3(BJ)": 0.03, "optB88-vdW": -0.05, "rev-vdW-DF2": 0.02, "ωB97M-V": -0.04}, "agreement": "The slab's 5 methods with dispersion lie on both sides of zero, and span 0.08 eV, about a value near zero."}, {"quantity": "reaction energy with all the products on the surface, from the layer and the gas apart", "eV": {"r²SCAN+rVV10": -0.19, "HSE06-D3(BJ)": -0.14, "optB88-vdW": -0.39, "rev-vdW-DF2": -0.03, "ωB97M-V": -0.23}, "agreement": "The slab's 5 methods with dispersion agree on the sign, and span 0.36 eV, or 189% of r²SCAN+rVV10's value."}], "states": [{"state": "the reaction's top", "energy_eV": 0.33, "lengths_Å": {"H104–C127": 2.22, "Ru126–N102": 2.99, "N102–H104": 1.01, "Ru126–C127": 3.1}, "height_of_its_Ru_above_the_undisturbed_layer's_highest_heavy_atom_Å": -1.2, "bonded_neighbours_Å": {"N102": "H104 1.01, H103 1.01, Si71 1.73", "H104": "N102 1.01", "Ru126": "C141 1.83, C139 1.93, C137 1.94, C129 2.18, C130 2.20, C128 2.29", "C127": "H132 1.08, H131 1.08, C128 1.37"}, "bader_charges_e": {"N102": -1.56, "H104": 0.4, "Ru126": 0.93, "C127": -0.11}, "gap_eV": {"r²SCAN+rVV10": 2.12, "HSE06-D3(BJ)": 2.96}, "dipole_e_Å": 0.31}, {"state": "the products on the surface", "energy_eV": -0.19, "lengths_Å": {"H104–C127": 1.09, "Ru126–N102": 2.12, "N102–H104": 2.79, "Ru126–C127": 3.37}, "height_of_its_Ru_above_the_undisturbed_layer's_highest_heavy_atom_Å": -1.9, "bonded_neighbours_Å": {"N102": "H103 1.01, Si71 1.69, Ru126 2.12", "H104": "C127 1.09", "Ru126": "C141 1.89, C139 1.90, C137 1.92, C130 2.29, C129 2.29, C128 2.32, N102 2.12", "C127": "H132 1.09, H104 1.09, H131 1.10, C128 1.50"}, "bader_charges_e": {"N102": -1.62, "H104": -0.01, "Ru126": 1.06, "C127": 0.05}, "gap_eV": {"r²SCAN+rVV10": 2.71, "HSE06-D3(BJ)": 3.75}, "dipole_e_Å": 0.65}]}, {"sort": "an attack at a lone pair of the inhibitor's O", "equation": "[C₆H₁₂BO₂]* + Ru(tmm)(CO)₃ → [C₆H₁₂BO₂]Ru(tmm)(CO)₂* + CO", "outcome": "DFT converged a saddle, which in the learned potential leads from the whole precursor to the products. On the way in between the inhibitors, the potential found no hump that lay above both its own top of the reaction and a level 1.1 eV under the gas.", "values": [{"quantity": "energy of the saddle, from the layer and the gas apart", "eV": {"r²SCAN+rVV10": 1.27, "HSE06-D3(BJ)": 1.26, "optB88-vdW": 1.02, "rev-vdW-DF2": 1.41, "ωB97M-V": 0.99}, "agreement": "The slab's 5 methods with dispersion agree on the sign, and span 0.42 eV, or 33% of r²SCAN+rVV10's value."}, {"quantity": "barrier, from the bound precursor to the saddle", "eV": {"r²SCAN+rVV10": 2.06, "HSE06-D3(BJ)": 2.13, "optB88-vdW": 2.0, "rev-vdW-DF2": 2.07, "ωB97M-V": 1.89}, "agreement": "The slab's 5 methods with dispersion span 0.24 eV, or 12% of r²SCAN+rVV10's value."}, {"quantity": "reaction energy with all the products on the surface, from the layer and the gas apart", "eV": {"r²SCAN+rVV10": 0.98, "HSE06-D3(BJ)": 0.94, "optB88-vdW": 0.74, "rev-vdW-DF2": 1.13, "ωB97M-V": 0.59}, "agreement": "The slab's 5 methods with dispersion agree on the sign, and span 0.54 eV, or 55% of r²SCAN+rVV10's value."}, {"quantity": "reaction energy with its last product in the gas, from the layer and the gas apart", "eV": {"r²SCAN+rVV10": 1.15, "HSE06-D3(BJ)": 1.12, "optB88-vdW": 0.95, "rev-vdW-DF2": 1.27, "ωB97M-V": 0.77}, "agreement": "The slab's 5 methods with dispersion agree on the sign, and span 0.50 eV, or 43% of r²SCAN+rVV10's value."}], "states": [{"state": "the reaction's top", "energy_eV": 1.27, "lengths_Å": {"Ru126–O106": 2.78, "Ru126–C137": 2.82}, "height_of_its_Ru_above_the_undisturbed_layer's_highest_heavy_atom_Å": -1.2, "bonded_neighbours_Å": {"O106": "B105 1.40, C107 1.46", "Ru126": "C139 1.88, C141 1.88, C128 2.07, C130 2.12, C127 2.28, C129 2.30", "C137": "O138 1.13"}, "bader_charges_e": {"O106": -1.33, "Ru126": 0.88, "C137": 1.15}, "gap_eV": {"r²SCAN+rVV10": 2.09, "HSE06-D3(BJ)": 3.17}, "dipole_e_Å": 0.61}, {"state": "the products on the surface", "energy_eV": 0.98, "lengths_Å": {"Ru126–O106": 2.35, "Ru126–C137": 4.1}, "height_of_its_Ru_above_the_undisturbed_layer's_highest_heavy_atom_Å": -1.5, "bonded_neighbours_Å": {"O106": "B105 1.42, C107 1.48, Ru126 2.35", "Ru126": "C139 1.88, C141 1.88, C128 2.06, C130 2.14, C129 2.26, C127 2.28, O106 2.35", "C137": "O138 1.13"}, "bader_charges_e": {"O106": -1.32, "Ru126": 0.9, "C137": 1.21}, "gap_eV": {"r²SCAN+rVV10": 2.65, "HSE06-D3(BJ)": 3.76}, "dipole_e_Å": 0.56}, {"state": "the surface without what leaves", "energy_eV": 1.15, "lengths_Å": {"Ru126–O106": 2.37}, "height_of_its_Ru_above_the_undisturbed_layer's_highest_heavy_atom_Å": -1.5, "bonded_neighbours_Å": {"O106": "B105 1.42, C107 1.48, Ru126 2.37", "Ru126": "C139 1.88, C141 1.88, C128 2.06, C130 2.14, C129 2.26, C127 2.28, O106 2.37"}, "bader_charges_e": {"O106": -1.32, "Ru126": 0.9}, "gap_eV": {"r²SCAN+rVV10": 2.72, "HSE06-D3(BJ)": 3.81}, "dipole_e_Å": 0.6}]}], "not_searched": ["The clean face's reaction Ru(tmm)(CO)₃ → RuC₇H₆O₃(NH₂)*, with what it took from the face in brackets wasn't searched here."], "rates": {"celsius": [150, 250, 350], "gas_pressure_Pa": 10, "log10_collisions_with_a_site_per_second": [4.2, 4.2, 4.1], "the_whole_molecule": {"vibrations": "estimated", "entropy_of_adsorption_J_per_mol_K_at_250_C_and_1_bar": -184, "desorption": {"log10_prefactor_per_second_at_250_C": 17.6, "arrhenius_activation_energy_eV_at_250_C": {"r²SCAN+rVV10": 0.68, "rev-vdW-DF2": 0.55, "optB88-vdW": 0.86, "HSE06-D3(BJ)": 0.77, "ωB97M-V": 0.78}, "log10_rate_constant_per_second": {"r²SCAN+rVV10": [9.4, 11.0, 12.1], "rev-vdW-DF2": [11.0, 12.2, 13.1], "optB88-vdW": [7.3, 9.3, 10.6], "HSE06-D3(BJ)": [8.4, 10.2, 11.3], "ωB97M-V": [8.2, 10.0, 11.2], "spread": [3.7, 2.9, 2.5]}}, "log10_share_of_sites_taken_if_it_did_not_react": {"r²SCAN+rVV10": [-5.2, -6.8, -7.9], "rev-vdW-DF2": [-6.7, -8.1, -8.9], "optB88-vdW": [-3.1, -5.1, -6.4], "HSE06-D3(BJ)": [-4.2, -6.0, -7.2], "ωB97M-V": [-4.0, -5.9, -7.1], "spread": [3.6, 3.0, 2.5]}}, "reactions": [{"equation": "Ru(tmm)(CO)₃ → Ru(tmm)(CO)₂* + CO", "vibrations": "calculated and estimated", "over_its_transition_state_from_the_bound_molecule": {"log10_prefactor_per_second_at_250_C": 13.6, "arrhenius_activation_energy_eV_at_250_C": {"r²SCAN+rVV10": 1.69, "rev-vdW-DF2": 1.61, "optB88-vdW": 1.55, "HSE06-D3(BJ)": 1.76, "ωB97M-V": 1.7}, "log10_rate_constant_per_second": {"r²SCAN+rVV10": [-6.4, -2.6, 0.0], "rev-vdW-DF2": [-5.6, -1.9, 0.6], "optB88-vdW": [-4.9, -1.3, 1.1], "HSE06-D3(BJ)": [-7.4, -3.4, -0.6], "ωB97M-V": [-6.6, -2.7, -0.1], "spread": [2.5, 2.1, 1.7]}}, "log10_reverse_rate_constant_per_second": {"r²SCAN+rVV10": [2.7, 4.7, 6.0], "rev-vdW-DF2": [3.2, 5.1, 6.4], "optB88-vdW": [2.9, 4.9, 6.2], "HSE06-D3(BJ)": [0.9, 3.2, 4.8], "ωB97M-V": [-0.1, 2.4, 4.1], "spread": [3.3, 2.7, 2.3]}, "desorption_of_its_by_product": {"log10_prefactor_per_second_at_250_C": 15.2, "arrhenius_activation_energy_eV_at_250_C": {"r²SCAN+rVV10": 0.25, "rev-vdW-DF2": 0.23, "optB88-vdW": 0.33, "HSE06-D3(BJ)": 0.28, "ωB97M-V": 0.25}, "log10_rate_constant_per_second": {"r²SCAN+rVV10": [12.2, 12.8, "at once"], "rev-vdW-DF2": [12.4, 13.0, "at once"], "optB88-vdW": [11.3, 12.0, 12.5], "HSE06-D3(BJ)": [11.9, 12.5, 12.9], "ωB97M-V": [12.2, 12.8, "at once"], "spread": [1.1, 1.0, null]}}, "log10_chance_that_a_colliding_molecule_reacts_before_it_leaves": {"r²SCAN+rVV10": [-15.9, -13.6, -12.1], "rev-vdW-DF2": [-16.6, -14.2, -12.5], "optB88-vdW": [-12.1, -10.6, -9.5], "HSE06-D3(BJ)": [-15.8, -13.5, -12.0], "ωB97M-V": [-14.8, -12.8, -11.3], "spread": [4.5, 3.6, 3.0]}, "log10_rate_per_site_per_second_if_it_were_the_only_reaction": {"r²SCAN+rVV10": [-11.7, -9.5, -7.9], "rev-vdW-DF2": [-12.3, -10.0, -8.4], "optB88-vdW": [-7.9, -6.4, -5.4], "HSE06-D3(BJ)": [-11.6, -9.4, -7.8], "ωB97M-V": [-10.6, -8.6, -7.2], "spread": [4.4, 3.6, 3.0]}}, {"equation": "N–H* + Ru(tmm)(CO)₃ → N–Ru(CO)₃(tmm·H)*", "note": "By r²SCAN+rVV10 at 150 °C its product mostly falls back, so its rate rests on the assumed further step, and would be higher if that is quicker.", "vibrations": "estimated", "over_its_transition_state_from_the_bound_molecule": {"log10_prefactor_per_second_at_250_C": 13.0, "log10_rate_constant_per_second": {"r²SCAN+rVV10": [0.0, 2.5, 4.1], "rev-vdW-DF2": [0.5, 2.9, 4.5], "optB88-vdW": [0.7, 3.0, 4.6], "HSE06-D3(BJ)": [-1.6, 1.1, 3.1], "ωB97M-V": [-3.4, -0.3, 1.8], "spread": [4.1, 3.3, 2.8]}}, "log10_rate_per_site_per_second_if_it_were_the_only_reaction": {"r²SCAN+rVV10": [-12.8, -13.1, -13.2], "rev-vdW-DF2": [-14.7, -14.6, -14.5], "optB88-vdW": [-10.4, -11.2, -11.6], "HSE06-D3(BJ)": [-13.4, -13.6, -13.6], "ωB97M-V": [-12.3, -12.6, -12.9], "spread": [4.3, 3.4, 2.9]}}, {"equation": "[C₆H₁₂BO₂]* + Ru(tmm)(CO)₃ → [C₆H₁₂BO₂]Ru(tmm)(CO)₂* + CO, where the inhibitor's group is in square brackets", "vibrations": "estimated", "over_its_transition_state_from_the_bound_molecule": {"log10_prefactor_per_second_at_250_C": 12.8, "log10_rate_constant_per_second": {"r²SCAN+rVV10": [-11.4, -6.8, -3.6], "rev-vdW-DF2": [-11.5, -6.9, -3.7], "optB88-vdW": [-10.7, -6.2, -3.1], "HSE06-D3(BJ)": [-12.3, -7.5, -4.2], "ωB97M-V": [-9.3, -5.1, -2.2], "spread": [3.0, 2.4, 2.0]}}, "log10_rate_per_site_per_second_if_it_were_the_only_reaction": {"r²SCAN+rVV10": [-16.6, -13.6, -11.6], "rev-vdW-DF2": [-18.3, -15.0, -12.7], "optB88-vdW": [-13.7, -11.3, -9.6], "HSE06-D3(BJ)": [-16.5, -13.5, -11.5], "ωB97M-V": [-13.3, -11.0, -9.3], "spread": [5.0, 4.0, 3.4]}}]}}, "run_times": ["annealing of the layer with the learned potential PET-MAD and D3(BJ), 2 runs (125 to 145 atoms): 356 to 860 s each on 16 vCPUs (AMD EPYC, Intel Xeon).", "search for the precursor's poses on the layer with the learned potential PET-MAD and D3(BJ), 2 runs (142 to 162 atoms): 979 to 1,040 s each on 16 vCPUs (AMD EPYC).", "search for the precursor's reaction in the layer with the learned potential PET-MAD and D3(BJ), 6 runs (142 to 162 atoms): 2,712 to 4,018 s each on 16 vCPUs (AMD EPYC, Intel Xeon).", "r²SCAN+rVV10 relaxation of a molecule in the DFT code, with the learned potential PET-MAD choosing the steps, 2 runs (2 to 17 atoms): 14 to 42 s each on 8 vCPUs (AMD EPYC).", "r²SCAN+rVV10 single point of a molecule in the DFT code, with a search for lower electronic states, 2 runs (2 to 17 atoms): 18 to 45 s each on 8 vCPUs (AMD EPYC).", "r²SCAN+rVV10 relaxation, with the learned potential PET-MAD choosing the steps, 28 runs (125 to 162 atoms): 21 to 208 s each on 16 vCPUs (AMD EPYC, Intel Xeon).", "anneals by molecular dynamics, and relaxations with a learned potential, and not DFT, 10 runs (142 to 162 atoms): 86 to 228 s each on one shared H100.", "r²SCAN+rVV10 single point, with a search for lower electronic states, 21 runs (125 to 162 atoms): 44 to 476 s each on 16 vCPUs (AMD EPYC, Intel Xeon).", "r²SCAN+rVV10 held relaxation, with the learned potential PET-MAD choosing the steps, 2 runs (162 atoms): 168 to 245 s each on 16 vCPUs (AMD EPYC, Intel Xeon).", "r²SCAN+rVV10 search for a saddle in the DFT code, with the learned potential PET-MAD choosing the steps, 6 runs (142 to 162 atoms): 88 to 1,097 s each on 16 vCPUs (AMD EPYC, Intel Xeon).", "rev-vdW-DF2 single point, with a search for lower electronic states, 3 runs (125 to 162 atoms): 40 to 68 s each on 16 vCPUs (AMD EPYC).", "optB88-vdW single point, with a search for lower electronic states, 3 runs (125 to 162 atoms): 50 to 110 s each on 16 vCPUs (AMD EPYC, Intel Xeon).", "HSE06-D3(BJ) single point, with a search for lower electronic states, 3 runs (125 to 162 atoms): 153 to 420 s each on 16 vCPUs (AMD EPYC, Intel Xeon).", "ωB97M-V single point, with a search for lower electronic states, 3 runs (125 to 162 atoms): 350 to 1,100 s each on 16 vCPUs (AMD EPYC, Intel Xeon).", "rev-vdW-DF2 single point of a molecule in the DFT code, with a search for lower electronic states, 2 runs (2 to 17 atoms): 12 to 36 s each on 8 vCPUs (AMD EPYC).", "optB88-vdW single point of a molecule in the DFT code, with a search for lower electronic states, 2 runs (2 to 17 atoms): 10 to 38 s each on 8 vCPUs (AMD EPYC).", "HSE06-D3(BJ) single point of a molecule in the DFT code, with a search for lower electronic states (17 atoms): 16 s on one H200.", "ωB97M-V single point of a molecule in the DFT code, with a search for lower electronic states (17 atoms): 24 s on one H200.", "HSE06-D3(BJ) single point of a molecule in the DFT code, with a search for lower electronic states (2 atoms): 11 s on 8 vCPUs (AMD EPYC).", "ωB97M-V single point of a molecule in the DFT code, with a search for lower electronic states (2 atoms): 28 s on 8 vCPUs (AMD EPYC).", "rev-vdW-DF2 single points on 9 structures in the DFT code, with a search for lower electronic states, 2 runs (142 to 162 atoms): 514 to 594 s each on 16 vCPUs (AMD EPYC, Intel Xeon).", "optB88-vdW single points on 9 structures in the DFT code, with a search for lower electronic states, 2 runs (142 to 162 atoms): 519 to 910 s each on 16 vCPUs (AMD EPYC, Intel Xeon).", "HSE06-D3(BJ) single points on 9 structures in the DFT code, with a search for lower electronic states, 2 runs (142 to 162 atoms): 2,018 to 3,412 s each on 16 vCPUs (AMD EPYC, Intel Xeon).", "ωB97M-V single points on 9 structures in the DFT code, with a search for lower electronic states, 2 runs (142 to 162 atoms): 7,021 to 7,868 s each on 16 vCPUs (AMD EPYC).", "r²SCAN+rVV10 force constants by finite differences in the DFT code, 3 runs (125 to 142 atoms): 130 to 2,034 s each on 16 vCPUs (AMD EPYC, Intel Xeon).", "r²SCAN+rVV10 force constants by finite differences in the DFT code (17 atoms): 810 s on 8 vCPUs (AMD EPYC)."]}